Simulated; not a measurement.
{"formula": "Co2PaO6", "space_group": "P-31m", "property": "Bader charges", "method": {"name": "r²SCAN+U (U = 2.3 eV on Co), with Bader's analysis of the density", "program": "our DFT code", "known_error": "In our tests on over 100 crystals, our DFT code's and VASP's mean charges of an element differed by 0.01 e in the median, and by about 0.3 e at most, in perchlorates, where our DFT code's match a calculation with all the electrons."}, "notes": ["A Bader charge is not an oxidation state: in a salt it's usually smaller, and in an alloy it also counts how the atoms share the space.", "Our own script averages the atoms' charges, and gives any maximum of the density on a bond between two like atoms of a non-metal or metalloid to those atoms.", "The values leave out spin–orbit coupling.", "The remaining notes are on the crystal's structure and ground state.", "Few compounds of Pa have been made, so a missing competing phase is likelier than usual.", "r²SCAN+U can choose the wrong magnetic order, or give one to a crystal that really has none."], "caution": "The crystal's structure or ground state is in some doubt; see the notes after the results.", "structure": {"cell": {"a": 4.839, "c": 4.751}, "sites": [["Co", "2c", "1/3", "2/3", 0], ["Pa", "1b", 0, 0, 0.5], ["O", "6k", 0.3595, 0, 0.2195]], "relaxed_in": "r²SCAN+U (U = 2.3 eV on Co)", "starting_structure": "a calculated one from the Alexandria database"}, "values": {"mean_charges_e": {"Co": 1.62, "Pa": 3.07, "O": -1.05}, "mean_basin_volumes_Å3": {"Co": 6.7, "Pa": 15.6, "O": 11.2}}, "ground_state": {"method": "r²SCAN+U", "program": "our DFT code", "energy_above_hull_meV_per_atom": 107, "magnetic_order": "antiferromagnetic", "kind_of_order_is_decided_in_this_method": false}, "notes_on_the_results": {"notes": ["The remaining notes are on the crystal's structure and ground state.", "The magnetic order is undecided, since the lowest states are too close to rank with confidence.", "In its magnetic order, a distortion strains the crystal by up to 0.7% and shifts atoms by up to 0.03 Å, which is averaged out in the structure that is given.", "The ground state's band edges weren't searched for again with spin–orbit coupling, so its gap with that may be too wide.", "Where a spin is spread over several atoms, as here, the gap in r²SCAN+U was mostly from a tenth to nearly all of HSE06's in our tests."]}, "run_times": {"this_property": ["Our DFT code, r²SCAN+U single point with Bader charges (36 atoms, 384 k-points, spin-polarised): 2.7 min on 16 vCPUs (AMD EPYC)."]}}